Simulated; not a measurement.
{"formula": "CaYAuGa", "space_group": "P4mm", "property": "optical response and colour of a metal", "method": {"name": "r²SCAN", "program": "dft", "known_error": "In our tests on 21 metals, its reflectance near 633 nm missed the measured one by 4 percentage points in the median, but by 19 to 28 in copper, TiN and AuAl₂, and in an earlier test by 38 in VN."}, "notes": ["The spectrum is that of independent particles, without local fields or spin–orbit coupling. The free electrons' damping isn't calculated, but taken as 0.1 eV. The transitions between bands are smeared by 0.1 eV, and their lifetimes, which would smooth peaks and dips, are left out.", "A reflectance is a flat surface's at normal incidence, and the colour is that of its mirror reflection in daylight. They and ε are means over polarisations. The film is free-standing and has that mean ε, and the sunlight is AM1.5G. The sphere is far smaller than the wavelength, and a value for a range is a mean over photon energy.", "r²SCAN puts the filled d bands of Au too high, so any transitions from them begin too low, in a true metal by some tenths of an eV.", "The lowest plasmon is taken as the first energy at which ε₁ rises through zero with an ε₂ under 2, or under 5 if that zero is sharp. The strongest peak of energy loss can lie far higher. Over 8 eV ε₁ often grazes zero, so the plasmon can be many eV wide, and another zero could have counted. Its energy hasn't been tested against measurement."], "structure": {"cell": {"a": 3.608, "c": 7.233}, "sites": [["Ca", "1a", 0, 0, 0], ["Y", "1a", 0, 0, 0.4929], ["Au", "1b", 0.5, 0.5, 0.2669], ["Ga", "1b", 0.5, 0.5, 0.7319]], "relaxed_in": "r²SCAN", "starting_structure": "a calculated one from the Alexandria database"}, "values": {"unscreened_plasma_energy_of_free_electrons_eV": 4.21, "least_unscreened_plasma_energy_over_polarisations_eV": 3.34, "polarisation_of_plasmon_and_onset": "across c", "lowest_plasmon_eV": 11.48, "interband_onset_eV": null, "reflectance_percent": {"450 nm": 48, "550 nm": 58, "633 nm": 62, "650 nm": 62}, "permittivity_at_633_nm": {"ε1": -7.9, "ε2": 14}, "interband_ε2": {"0.5 eV": 67, "0.75 eV": 62, "1 eV": 46, "1.25 eV": 33, "1.5 eV": 19, "2 eV": 13, "3 eV": 8.9, "5 eV": 4.7}, "plasmonic_quality_−ε1/ε2_at_633_nm": 0.56, "colour_CIELAB": {"L*": 81, "a*": 0, "b*": 9, "C*": 9}, "sunlight_absorbed_by_an_opaque_piece_percent": 36, "daylight_through_a_10_nm_film_percent": 35, "width_of_hyperbolic_range_eV": 0.0, "absorption_of_a_small_sphere_in_water_um2_per_um3": {"400 to 700 nm": 25, "700 to 1350 nm": 4.8}, "mean_interband_ε2_from_800_to_2500_nm": 45}, "ground_state": {"method": "r²SCAN", "program": "dft", "energy_above_hull_meV_per_atom": 83, "magnetic_order": "none"}, "notes_on_the_results": {"notes": ["The free electrons' plasma energy is 4.21 eV (4.6 across c and 3.3 along c). The plasmon is given for light polarised across c, where the crystal conducts best. With the transitions between bands, the lowest plasmon lies at 11.48 eV, where that polarisation's ε₁ rises through zero and ε₂, with the free electrons' part, is 0.69.", "Up to 8 eV, the mean ε₂ of the transitions between bands has local peaks of 66 at 0.6 eV and 5.3 at 5.4 eV. For light polarised across c, the ε₂ of the transitions between bands is already over 1 at 0.3 eV, the lowest energy that is looked at, so no onset is given. A clear window, in which it stays under 1 just above the plasmon, is looked for only where the plasmon lies under 5 eV.", "At 633 nm, depending on the polarisation, it reflects 63% across c and 58% along c, a contrast of 5 points.", "Between 0.5 and 5 eV, a small sphere of it in water absorbs with its most prominent peak at 4.33 eV, where its cross-section for each volume is 88 μm² per μm³ and ε is −1.3 + 4.1i for the polarisation that absorbs most. The sphere's plasmon needs ε₁ near −3.5 and a small ε₂.", "From 4.59 eV to 5.34 eV, ε₁ is negative for one polarisation and positive for another, and that is the widest of several such stretches. But to count as hyperbolic it has to be larger in size than ε₂ in both, and no such range is 0.05 eV wide. Within that stretch it comes nearest at 5.12 eV, where ε is −0.64 + 4.6i across c and 1.1 + 5.4i along c."]}, "run_times": {"this_property": ["r²SCAN single point with independent-particle optics (4 atoms, 576 k-points, 66 bands, k·p interpolation between the k-points): 56 s on 4 vCPUs (Intel Xeon)."]}}